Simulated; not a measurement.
{"formula": "SrLa2Y", "space_group": "R3m", "property": "a calculation that gave no result", "of": {"calculation": "the spins' linear response", "settings": {"transition": "Curie", "functional": "r2SCAN"}}, "method": {"name": "the spins' linear response, for the crystal as relaxed in r²SCAN", "program": "dft"}, "notes": ["The remaining notes are on the crystal's structure and ground state.", "r²SCAN can give a metal moments that are too large, or that the real one lacks, and can choose the wrong order."], "caution": "The crystal's structure or ground state is in some doubt; see the notes after the results.", "structure": {"cell": {"a": 3.851, "c": 38.131}, "sites": [["Sr", "3a", 0, 0, 0], ["La", "3a", 0, 0, 0.2409], ["La", "3a", 0, 0, 0.4209], ["Y", "3a", 0, 0, 0.831]], "relaxed_in": "r²SCAN", "starting_structure": "a calculated one from the Alexandria database"}, "ground_state": {"method": "r²SCAN", "program": "dft", "energy_above_hull_meV_per_atom": 84, "magnetic_order": "ferromagnetic", "kind_of_order_is_decided_in_this_method": false}, "notes_on_the_results": {"notes": ["The calculation in r²SCAN gave no ordering temperature. The response couldn't be completed, as happens where a moment dies on the finer mesh or the state is unstable, so there are no values.", "The remaining notes are on the crystal's structure and ground state.", "The magnetic order is undecided, since the lowest states are too close to rank with confidence."]}, "run_times": {"this_calculation": ["r²SCAN single point (4 atoms, 98 k-points, spin-polarised, light settings): 18 s on 4 vCPUs (Intel Xeon).", "r²SCAN single point with exchange couplings, stopped by an error (4 atoms, 675 k-points, spin-polarised): 3.6 min on 16 vCPUs (Intel Xeon).", "Together these used 59 vCPU-minutes."]}}